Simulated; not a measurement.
{"formula": "LiMgInBr6", "space_group": "P-31c", "property": "Bader charges", "method": {"name": "r²SCAN+rVV10, with Bader's analysis of the density", "program": "our DFT code", "known_error": "In our tests on over 100 crystals, our DFT code's and VASP's mean charges of an element differed by 0.01 e in the median, and by about 0.3 e at most, in perchlorates, where our DFT code's match a calculation with all the electrons."}, "notes": ["A Bader charge is not an oxidation state: in a salt it's usually smaller, and in an alloy it also counts how the atoms share the space.", "Our own script averages the atoms' charges, and gives any maximum of the density on a bond between two like atoms of a non-metal or metalloid to those atoms.", "The remaining notes are on the crystal's structure and ground state.", "The gap of a halide in r²SCAN+rVV10 is typically 25 to 35% too narrow, by our tests."], "structure": {"cell": {"a": 6.693, "c": 12.37}, "sites": [["Li", "2b", 0, 0, 0], ["Mg", "2c", "1/3", "2/3", 0.25], ["In", "2d", "2/3", "1/3", 0.25], ["Br", "12i", 0.0027, 0.3457, 0.1266]], "relaxed_in": "r²SCAN+rVV10", "starting_structure": "a calculated one from the Alexandria database"}, "values": {"mean_charges_e": {"Li": 0.92, "Mg": 1.71, "In": 1.54, "Br": -0.7}, "mean_basin_volumes_Å3": {"Li": 4.2, "Mg": 5.9, "In": 15.0, "Br": 35.8}}, "ground_state": {"method": "r²SCAN+rVV10", "program": "our DFT code", "energy_above_hull_meV_per_atom": 25, "magnetic_order": "none"}, "run_times": {"this_property": ["Our DFT code, r²SCAN+rVV10 single point with Bader charges (18 atoms, 108 k-points): 16 s on 16 vCPUs (Intel Xeon)."]}}